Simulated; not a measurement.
{"formula": "Rb2KLaBr6", "space_group": "P2_1/c", "property": "orbital make-up of the electronic states", "method": {"name": "r²SCAN+rVV10, with Löwdin's projections of the states", "program": "our DFT code", "known_error": "In our tests on 61 crystals, our DFT code and VASP agreed within 0.05 eV on a centre and 1 point on a share nine times in ten, but another choice of orbitals often changes a share by 10 to 60% of itself, and typically moves a centre by 0.1 eV, or by 0.3 for an early metal's d and 0.7 for a metal's p."}, "notes": ["Our DFT code projects the states on free atoms' orbitals, made orthogonal by Löwdin's method, and our own script averages over energy, so counts and shares are approximate.", "A shell's centre is the mean energy of the middle 80% of its filled states, over all its element's atoms, and its marks are the means around their 10% and 90% points. Its count includes its share of the bonds, so a formally empty shell has one too.", "Energies are from the valence-band top, and states are counted down to −12 eV, or −17 for Rb 4p, K 3p, La 5d and Br 4p. A shell may have gaps between its marks, so its centre is a mean and needn't be a level. Weight in a distant band can pull a mark far out, and the centre too.", "The shares of the highest filled and the lowest empty state are means over any states that are degenerate with them. Those within 0.3 eV can differ, since a flatter band nearby can outweigh that state.", "The rest of the states lies in shells that aren't named, such as most elements' outer s, or in no orbital, as between the atoms. Most metals' empty p shells aren't projected on, so their neighbours' counts and shares take in part of that weight.", "The d shell of La is wide enough to take in part of the neighbours' states, so its weight in the filled states can be too high.", "The f shell of La is empty in the free atom, so its count is mixed in from other states, and its weight in the filled states depends much on the projection.", "r²SCAN puts the empty f levels of La too low, so their share of the lowest empty states can be too high.", "These states are calculated without spin–orbit coupling, which would split Br 4p and Rb 4p.", "The remaining notes are on the crystal's structure and ground state.", "The gap of a halide in r²SCAN+rVV10 is typically 25 to 35% too narrow, by our tests."], "values": {"filled_shells": {"Rb 4p": {"electrons_per_atom": 6.0, "centre_eV": -8.74, "lower_mark_eV": -8.8, "upper_mark_eV": -8.7}, "K 3p": {"electrons_per_atom": 6.0, "centre_eV": -11.39, "lower_mark_eV": -11.6, "upper_mark_eV": -11.4}, "La 5d": {"electrons_per_atom": 1.6, "centre_eV": null, "lower_mark_eV": null, "upper_mark_eV": -0.8}, "La 4f": {"electrons_per_atom": 0.2, "centre_eV": -0.39, "lower_mark_eV": -0.7, "upper_mark_eV": -0.1}, "Br 4p": {"electrons_per_atom": 5.6, "centre_eV": -0.67, "lower_mark_eV": -1.4, "upper_mark_eV": -0.1}}, "shares_within_0.3_eV_of_the_valence_band_top_percent": {"Br 4p": 98, "La 4f": 1, "the rest": 1}, "shares_within_0.3_eV_of_the_conduction_band_bottom_percent": {"La 4f": 97, "Br 4p": 1, "the rest": 1}, "shares_of_the_highest_filled_state_percent": {"Br 4p": 99, "the rest": 1}, "shares_of_the_lowest_empty_state_percent": {"La 4f": 99, "the rest": 1}}, "structure": {"cell": {"a": 7.799, "b": 8.61, "c": 13.576, "beta": 122.87}, "sites": [["Rb", "4e", 0.2098, 0.0891, 0.747], ["K", "2a", 0, 0, 0], ["La", "2d", 0.5, 0, 0.5], ["Br", "4e", 0.136, 0.1767, 0.4452], ["Br", "4e", 0.2672, 0.7076, 0.4339], ["Br", "4e", 0.3869, 0.0457, 0.2582]], "relaxed_in": "r²SCAN+rVV10", "starting_structure": "a calculated one from the Alexandria database"}, "ground_state": {"method": "r²SCAN+rVV10", "program": "our DFT code", "energy_above_hull_meV_per_atom": 43, "magnetic_order": "none"}, "notes_on_the_results": {"notes": ["Part of La 5d lies far down, among the s bands, which pull its lower mark down to −12.6 eV, and can pull its centre too, which comes out at −2.30 eV, so neither is given as a value.", "The highest energy at which Rb 4p holds most of the states is −8.65 eV, and the next band begins 7.00 eV above that. The highest energy at which K 3p holds most of the states is −11.35 eV, and the next band begins 2.55 eV above that."]}, "run_times": {"this_property": ["Our DFT code, r²SCAN+rVV10 single point with density of states (20 atoms, 36 k-points, 245-point k-mesh for the density of states): 97 s on 16 vCPUs (Intel Xeon)."]}}